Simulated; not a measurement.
{"formula": "Sr2PtCu3Sn4", "space_group": "P-4m2", "property": "electric field gradients and quadrupole couplings", "method": {"name": "r²SCAN", "program": "dft", "known_error": "These runs use's own PAW data, which differ from the ground state's."}, "notes": ["The gradients are for atoms at rest. Vzz is the tensor's principal value of largest size. A coupling is the size of eQVzz/h, for the isotope's tabulated quadrupole moment Q (Stone, IAEA, INDC(NDS)-0833, 2021). A site's number counts its element's sites in the structure's order.", "Spin–orbit coupling is left out, which can move the gradients at and beside Pt and Sn. In our tests it moved some heavy elements' by next to nothing, and Bi's in Bi₂Se₃ by over half.", "We haven't compared a gradient at Pt with measurement, so the known error doesn't cover it."], "values": {"sites": {"Sr": {"Vzz_1e21_V_per_m2": -0.85, "asymmetry": 0.59, "isotope": "87Sr", "quadrupole_coupling_size_MHz": 6.3, "highest_NQR_line_MHz": 1.02}, "Pt": {"Vzz_1e21_V_per_m2": 3.15, "asymmetry": 0.0, "Vzz_axis": "along c"}, "Cu1": {"Vzz_1e21_V_per_m2": 0.38, "asymmetry": 0.0, "isotope": "63Cu", "quadrupole_coupling_size_MHz": 2.01, "highest_NQR_line_MHz": 1.0}, "Cu2": {"Vzz_1e21_V_per_m2": -0.36, "asymmetry": 0.62, "isotope": "63Cu", "quadrupole_coupling_size_MHz": 1.91, "highest_NQR_line_MHz": 1.02}, "Sn1": {"Vzz_1e21_V_per_m2": -16.7, "asymmetry": 0.0}, "Sn2": {"Vzz_1e21_V_per_m2": -16.4, "asymmetry": 0.0}, "Sn3": {"Vzz_1e21_V_per_m2": -2.13, "asymmetry": 0.14}}}, "structure": {"cell": {"a": 4.575, "c": 10.718}, "sites": [["Sr", "2g", 0, 0.5, 0.2416], ["Pt", "1a", 0, 0, 0], ["Cu", "1b", 0.5, 0.5, 0], ["Cu", "2g", 0, 0.5, 0.632], ["Sn", "1c", 0.5, 0.5, 0.5], ["Sn", "1d", 0, 0, 0.5], ["Sn", "2g", 0, 0.5, 0.8747]], "relaxed_in": "r²SCAN", "starting_structure": "a calculated one from the Alexandria database"}, "ground_state": {"method": "r²SCAN", "program": "dft", "energy_above_hull_meV_per_atom": 45, "magnetic_order": "none"}, "notes_on_the_results": {"notes": ["By Löwdin's projections in the DFT code, Pt's d orbitals hold 9.11 electrons, and dxy + dx²−y² − (dxz + dyz)/2 − dz² is −0.01, with z along the axis of Vzz. These counts move charge from anions to cations, so they compare only between sites with like neighbours, and to about 0.03 electron. A positive imbalance makes Vzz more positive, but uneven p orbitals, which aren't counted, often outweigh it.", "The gradient at Pt is what is left of large parts that cancel.", "At Sr, Cu1, Cu2, Sn1, Sn2 and Sn3, a coarser mesh of k-points may change the gradient by up to a quarter, or by 0.04 × 10²¹ V/m² where it is small."]}, "run_times": {"this_property": ["r²SCAN single point with electric field gradients (10 atoms, 1,690 k-points): 86 s on 4 vCPUs (Intel Xeon).", "r²SCAN single point with electric field gradients on a coarser k-mesh as a check (10 atoms, 784 k-points): 1.8 min on 4 vCPUs (Intel Xeon).", "r²SCAN single point (10 atoms, 384 k-points): 57 s on 4 vCPUs (AMD EPYC).", "Together these used 17 vCPU-minutes."]}}